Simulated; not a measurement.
{"formula": "La2CoAu", "space_group": "Amm2", "property": "relaxed structure and formation energy", "method": {"name": "r²SCAN", "program": "our DFT code", "known_error": "On alloys and other crystals with few anions or none in our tests, it missed measured formation enthalpies by 0.05 eV per atom and volumes by 1.5% on average. Its competing phases and elements may have used any of our builds. Put on one zero, their energies agreed within 0.13 meV per atom in nine of ten, but about one magnetic run in fifty ended in another state."}, "notes": ["A learned potential took the relaxation's first steps, and DFT finished it. No distortion of lower symmetry was looked for, except any that an order of spins or orbitals brings, so the crystal may be unstable against one.", "The values with spin–orbit coupling rest on a further run, with no atom moved. All the others leave it out. In our tests on six compounds, our DFT code and VASP differed by 0.01 eV per atom on average in the coupling's effect on the formation energy.", "The hull is built from a list of measured and predicted phases of these elements, in the same method. Most of those were relaxed by a learned potential and then loosely by DFT, which in a few left the potential's cell as it was.", "In our tests the cohesive energies of 22 transition metals missed by 0.4 eV per atom on average, and a compound carries its elements' errors in proportion.", "The states at the Fermi level are averaged over about 0.1 eV.", "A label such as La1 counts that element's sites, in the structure's order.", "The formation energy is relative to double hcp La, ferromagnetic fcc Co (lower in r²SCAN than its usual form) and fcc Au.", "r²SCAN puts the magnetic metals Cr, Fe and Co too low in energy beside many of their compounds, so one that has been made can seem unstable, most of all where that element is among its competing phases. In our tests, the formation energies of CoSb, Co₂P, Zr₂Co, HfCo₂, FeGe, FeSi and Cr₃Si lay about 0.1 to 0.2 eV per atom above measured ones, but those of Pt's alloys with Cr or Fe (CrPt₃, FePt, FePt₃ and Fe₃Pt) lay about as far below."], "values": {"formation_energy_eV_per_atom": -0.334, "energy_above_hull_meV_per_atom": 151, "cohesive_energy_eV_per_atom": 4.34, "band_gap_eV": 0.0, "states_at_fermi_level_per_eV_per_atom": 0.63, "unenhanced_sommerfeld_coefficient_mJ_per_K2_per_mol_of_atoms": 1.49, "density_g_per_cm3": 8.89, "volume_Å3_per_atom": 24.93, "magnetic_order": "none", "formation_energy_with_spin_orbit_eV_per_atom": -0.348, "band_gap_with_spin_orbit_eV": 0.0, "states_at_fermi_level_with_spin_orbit_per_eV_per_atom": 0.64, "dimensions_of_bonding": 3, "is_polar": true, "nearest_neighbours_Å": {"La–Co": 2.26, "Co–Au": 2.99, "La–Au": 3.01}, "neighbours": {"La1": "1 Co at 2.26 Å, 4 Au at 3.26 Å and 6 La (4 at 3.72 and 2 at 3.88 Å) [2 more Co at 3.61 Å]", "La2": "3 Au (2 at 3.01 and 1 at 3.05 Å), 4 Co at 3.11 Å and 6 La (4 at 3.72 and 2 at 3.88 Å)", "Co": "5 La (1 at 2.26 and 4 at 3.11 Å) and 2 Au at 2.99 Å", "Au": "2 Co at 2.99 Å and 7 La (2 at 3.01, 1 at 3.05 and 4 at 3.26 Å)"}, "lowest_mixture_of_other_formulas": [{"formula": "LaAu", "space_group": "Cmcm", "share_of_atoms": 0.5, "formation_energy_eV_per_atom": -0.9, "structure_is_from": "the Materials Project"}, {"formula": "LaCo", "space_group": "P6_3/mmc", "share_of_atoms": 0.5, "formation_energy_eV_per_atom": -0.07, "structure_is_from": "our own calculations"}], "energy_above_that_mixture_meV_per_atom": 151}, "structure": {"cell": {"a": 4.554, "b": 4.21, "c": 10.402}, "sites": [["La", "2a", 0, 0, 0], ["La", "2b", 0.5, 0, 0.3022], ["Co", "2a", 0, 0, 0.7823], ["Au", "2b", 0.5, 0, 0.5954]], "relaxed_in": "r²SCAN", "before_relaxation": {"source": "a calculated one from the Alexandria database", "space_group": "Amm2", "cell": {"a": 4.514, "b": 4.141, "c": 10.745}, "sites": [["La", "2a", 0, 0, 0], ["La", "2b", 0.5, 0, 0.2944], ["Co", "2a", 0, 0, 0.769], ["Au", "2b", 0.5, 0, 0.5848]]}}, "notes_on_the_results": {"notes": ["Another structure of this formula, one built by analogy in space group Fm-3m, lies 12 meV per atom above the crystal.", "No lower state came from starting with parallel spins."]}, "run_times": {"relaxation_and_ground_state": ["The learned potential PET-OMat, first guess at the structure, which DFT may not use (4 atoms): 10 s on 4 vCPUs (AMD EPYC).", "Our DFT code, r²SCAN single point, 4 runs (4 atoms): from 11 s (480 k-points, light settings) to 31 s (480 k-points, spin-polarised, light settings) on 4 vCPUs (AMD EPYC), summing to 89 s.", "Our DFT code, r²SCAN relaxation (4 atoms, 420 k-points, 7 steps): 23 s on 4 vCPUs (AMD EPYC).", "Our DFT code, r²SCAN relaxation (4 atoms, 2,112 k-points, 5 steps): 26 s on 16 vCPUs (AMD EPYC).", "Our DFT code, r²SCAN single point with band energies (4 atoms, 480 k-points, bands at 358 k-points): 23 s on 4 vCPUs (AMD EPYC).", "Our DFT code, r²SCAN single point with density of states (4 atoms, 1,755 k-points): 15 s on 16 vCPUs (AMD EPYC).", "Our DFT code, r²SCAN+SOC single point with density of states (4 atoms, 1,755 k-points): 52 s on 16 vCPUs (AMD EPYC).", "Together these used 34 vCPU-minutes."]}}